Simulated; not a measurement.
{"formula": "EuSi(PO4)2", "space_group": "C2/m", "property": "Mössbauer parameters", "of": {"nucleus": "151Eu"}, "method": {"name": "r²SCAN", "program": "dft", "known_error": "In our tests its isomer shifts missed 26 measured ones by 1.3 mm/s on average, of a range of 14."}, "notes": ["The parameters are for atoms at rest. Velocities are for the γ ray of 21.54 keV. The coupling is eQVzz, for the ground level's tabulated quadrupole moment Q of +903 mb (Stone, IAEA, INDC(NDS)-0833, 2021).", "The isomer shift is against EuF₃, from the density at the nucleus by a straight line that is fitted to the measured shifts of 26 sites. It spreads the shifts of Eu(II) about half as widely again as they are measured. For Eu(III) it has held only in oxides and a fluoride. Beside Cl and Br, r²SCAN left that ion partly divalent, and its shift 4 mm/s too low. We haven't compared this nucleus's calculated couplings with measured ones.", "Spin–orbit coupling is left out, which can move the gradients at and beside Eu. In our tests it moved some heavy elements' by next to nothing, and Bi's in Bi₂Se₃ by over half.", "The gradients are those of the magnetic state, whose order, uneven filling of the orbitals or slight distortion can give a site a gradient or an asymmetry that the structure's symmetry forbids.", "The remaining notes are on the crystal's structure and ground state.", "r²SCAN can make the volume of a compound of divalent Eu 5% too small.", "r²SCAN puts europium's filled 4f states too high, so the real gap may be much wider than r²SCAN's.", "r²SCAN can choose the wrong magnetic order, or give one to a crystal that really has none."], "caution": "The crystal's structure or ground state is in some doubt; see the notes after the results.", "values": {"sites": {"Eu": {"isomer_shift_mm_per_s": -15.9, "quadrupole_coupling_mm_per_s": -18.28, "Vzz_1e21_V_per_m2": -14.5, "asymmetry": 0.16, "Vzz_axis": "at 37° to its shortest bond (to O)"}}}, "structure": {"cell": {"a": 7.776, "b": 4.972, "c": 7.269, "beta": 94.3}, "sites": [["Eu", "2a", 0, 0, 0], ["Si", "2c", 0, 0, 0.5], ["P", "4i", 0.3655, 0, 0.7017], ["O", "4i", 0.2199, 0, 0.5504], ["O", "4i", 0.314, 0, 0.8977], ["O", "8j", 0.0212, 0.2471, 0.324]], "relaxed_in": "r²SCAN", "starting_structure": "a calculated one from the Open Quantum Materials Database"}, "ground_state": {"method": "r²SCAN", "program": "dft", "energy_above_hull_meV_per_atom": 32, "magnetic_order": "ferromagnetic", "kind_of_order_is_decided_in_this_method": false}, "notes_on_the_results": {"notes": ["No hyperfine field is given, since in our tests at Eu and Gd its contact part was 3 to 8 times the whole measured field.", "The remaining notes are on the crystal's structure and ground state.", "Going by its formulas, the lowest mixture of competing phases holds more trivalent Eu than the crystal does. r²SCAN binds that ion too weakly, and so puts the crystal too low against that mixture.", "The magnetic order is undecided, since the lowest states are too close to rank with confidence.", "The gap depends on the order: in r²SCAN and on the same k-points, another state, with opposed spins and no net moment, has a gap that is 0.11 eV wider."]}, "run_times": {"this_property": ["r²SCAN single point with electric field gradients (12 atoms, 324 k-points, spin-polarised): 11 s on 16 vCPUs (AMD EPYC)."]}}